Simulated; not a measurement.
{"formula": "CuMnRhO6", "space_group": "P-31c", "property": "relaxed structure and formation energy", "method": {"name": "r²SCAN", "program": "dft", "known_error": "On oxides and halides in our tests, it missed measured formation enthalpies by 0.07 eV per atom and volumes by 1% on average. Its competing phases and elements may have used any of our builds. Put on one zero, their energies agreed within 0.13 meV per atom in nine of ten, but about one magnetic run in fifty ended in another state."}, "notes": ["A learned potential took the relaxation's first steps, and DFT finished it. No distortion of lower symmetry was looked for, except any that an order of spins or orbitals brings, so the crystal may be unstable against one.", "The hull is built from a list of measured and predicted phases of these elements, in the same method. Most of those were relaxed by a learned potential and then loosely by DFT, which in a few left the potential's cell as it was.", "In our tests the cohesive energies of 22 transition metals missed by 0.4 eV per atom on average, and a compound carries its elements' errors in proportion.", "Our list of phases has no other structure of this formula, so none was compared.", "r²SCAN binds monovalent Cu in oxides too weakly against divalent Cu and the metal, by about 0.1 eV for each Cu atom in our test against measurement. So it makes Cu₂O unstable against CuO and Cu, though the real one is stable.", "The calculation leaves out spin–orbit coupling, which is strong on Rh, and can change or remove the moments, and with them the order and any gap.", "r²SCAN can choose the wrong magnetic order, or give one to a crystal that really has none."], "caution": "Some of these results are doubtful; see the notes after them.", "structure": {"cell": {"a": 4.889, "c": 8.469}, "sites": [["Cu", "2b", 0, 0, 0], ["Mn", "2c", "1/3", "2/3", 0.25], ["Rh", "2d", "2/3", "1/3", 0.25], ["O", "12i", 0.0101, 0.3527, 0.1273]], "relaxed_in": "r²SCAN", "before_relaxation": {"source": "a calculated one from the Alexandria database", "space_group": "P-31c", "cell": {"a": 4.989, "c": 8.613}, "sites": [["Cu", "2b", 0, 0, 0], ["Mn", "2c", "1/3", "2/3", 0.25], ["Rh", "2d", "2/3", "1/3", 0.25], ["O", "12i", 0.0067, 0.3545, 0.126]]}}, "values": {"formation_energy_eV_per_atom": -1.027, "energy_above_hull_meV_per_atom": 137, "cohesive_energy_eV_per_atom": 4.32, "band_gap_eV": 0.06, "gap_is_direct": false, "least_direct_gap_eV": 0.13, "density_g_per_cm3": 6.01, "volume_Å3_per_atom": 9.74, "magnetic_order": "antiferromagnetic", "kind_of_order_is_decided_in_this_method": false, "net_moment_μB_per_formula_unit": 0.0, "dimensions_of_bonding": 3, "is_polar": false, "nearest_neighbours_Å": {"Mn–O": 1.87, "Rh–O": 1.94, "Cu–O": 2.01}, "neighbours": {"Cu": "6 O at 2.01 Å [CuO₆ octahedron, angles 86 to 94°]", "Mn": "6 O at 1.87 Å [MnO₆ octahedron, angles 86 to 92°]", "Rh": "6 O at 1.94 Å [RhO₆ octahedron, angles 83 to 94°]", "O": "1 Mn at 1.87 Å, 1 Rh at 1.94 Å and 1 Cu at 2.01 Å"}, "shortest_distances_of_other_pairs_Å": {"Mn–Rh": 2.82, "Cu–Mn": 3.53, "Cu–Rh": 3.53}, "lowest_mixture_of_other_formulas": [{"formula": "MnO2", "space_group": "P4_2/mnm", "share_of_atoms": 0.333, "formation_energy_eV_per_atom": -2.008, "structure_is_from": "the Materials Project"}, {"formula": "RhO2", "space_group": "P4_2/mnm", "share_of_atoms": 0.333, "formation_energy_eV_per_atom": -0.956, "structure_is_from": "the Materials Project"}, {"formula": "Cu3O4", "space_group": "P2_1/c", "share_of_atoms": 0.259, "formation_energy_eV_per_atom": -0.668, "structure_is_by_analogy": true}, {"formula": "O2", "space_group": "C2/m", "share_of_atoms": 0.074, "formation_energy_eV_per_atom": -0.028, "structure_is_from": "the Materials Project"}], "energy_above_that_mixture_meV_per_atom": 137}, "notes_on_the_results": {"notes": ["Through its 6 O, Cu shares corners with 6 Mn and 6 Rh. Through its 6 O, Mn shares edges with 3 Rh, and corners with 6 Cu. Through its 6 O, Rh shares edges with 3 Mn, and corners with 6 Cu.", "The formation energy is relative to fcc Cu, antiferromagnetic δ-Mn (lower in r²SCAN than its usual form), fcc Rh and O₂ molecules.", "The magnetic order is undecided, since the lowest states are too close to rank with confidence.", "The Cu, Mn and Rh ions lie on a symmetry axis and, by a rough count from the net moment, may have their d level partly filled, and no run started from a Jahn–Teller distortion that alternates from ion to ion. So r²SCAN could have missed a gap that needs such a distortion, or an order of the orbitals or charges.", "In its magnetic order, a distortion shifts atoms by up to 0.06 Å, which is averaged out in the structure that is given. Before that averaging, Cu has 6 O (3 at 1.99 and 3 at 2.04 Å); Mn has 6 O (3 at 1.86 and 3 at 1.89 Å).", "The band gap is indirect, from a point near k = (0.24, 0.05, 0) to a point near k = (0.19, 0, 0.46). The least direct gap lies at a point near k = (0.12, 0.05, 0.34). Here k is in the reciprocal axes of the conventional cell.", "Without a U, the gap in r²SCAN of a compound with moments on an open d shell can be several times too narrow."]}, "run_times": {"relaxation_and_ground_state": ["The learned potential PET-OMat, first guess at the structure, which DFT may not use (18 atoms): 9 s on 4 vCPUs (Intel Xeon).", "r²SCAN single point, 14 runs (18 atoms): from 8 s (196 k-points, light settings) to 29 s (196 k-points, spin-polarised, light settings) on 4 vCPUs (AMD EPYC), summing to 4.0 min.", "r²SCAN single point, 22 runs (spin-polarised): from 8 s (18 atoms, 196 k-points, light settings) to 55 s (36 atoms, 300 k-points) on 16 vCPUs (AMD EPYC), summing to 7.2 min.", "r²SCAN relaxation, 6 runs (spin-polarised): from 18 s (18 atoms, 320 k-points, 7 steps) to 1.9 min (36 atoms, 108 k-points, 8 steps) on 16 vCPUs (AMD EPYC), summing to 4.3 min.", "r²SCAN single point with band energies, 3 runs (18 atoms, 600 k-points, spin-polarised): from 45 s (bands at 63 k-points) to 70 s (bands at 269 k-points) on 16 vCPUs (AMD EPYC), summing to 2.9 min.", "Together these used 4.1 vCPU-hours."]}}